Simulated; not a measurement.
{"material": "amorphous Zn₃₃Sn₂₆In₂₁Ga₂₀ oxide", "nominal_atomic_percent": {"Ga": 8.11, "In": 8.52, "O": 59.43, "Sn": 10.55, "Zn": 13.39}, "how_its_cells_were_made": "The learned potential PET-MAD-S 1.6 cooled 6 melts of about 97 atoms (starting temperature 3400 to 4100 K) at 74 to 240 K/ps, with its pressure corrected to DFT's, to 45% of their starting temperature, and then to 300 K in a few ps. VASP, in r²SCAN+rVV10 without spin, then relaxed each glass's atoms and volume at 0 K. Springs kept the hot anions from pairing. So fast a quench leaves more disorder than a real glass has, and the composition may really crystallise or unmix.", "cell": "Number 6 of 6. One cell's values scatter about the glass's.", "atoms_in_the_cell": {"Ga": 8, "In": 8, "O": 59, "Sn": 11, "Zn": 13}, "structure": {"method": "A learned potential's quench, last relaxed in r²SCAN+rVV10 by our DFT code.", "cubic_cell_side_angstrom": 10.749, "positions_angstrom": {"Ga": [[0.53, 2.41, 3.98], [6.06, 3.73, 10.74], [7.73, 3.44, 8.03], [5.36, 0.7, 1.89], [0.41, 2.7, 1.0], [7.7, 6.84, 8.86], [8.16, 1.75, 5.74], [6.2, 6.49, 1.76]], "In": [[3.2, 6.77, 10.74], [7.02, 9.43, 0.27], [3.53, 3.25, 2.46], [10.03, 4.93, 5.95], [1.58, 8.19, 4.93], [4.61, 3.33, 5.82], [5.08, 0.96, 7.9], [8.0, 10.31, 7.96]], "O": [[3.51, 1.7, 6.55], [3.57, 8.67, 9.82], [1.57, 6.9, 1.39], [8.7, 10.22, 9.92], [4.56, 4.17, 9.8], [7.96, 4.35, 3.48], [9.59, 3.97, 8.14], [6.01, 6.44, 3.64], [9.61, 9.34, 6.88], [1.88, 6.06, 9.35], [4.94, 0.34, 3.72], [0.06, 3.92, 2.81], [3.31, 0.88, 1.75], [3.01, 4.4, 6.91], [1.58, 8.33, 7.25], [5.89, 2.85, 7.45], [0.47, 5.94, 7.32], [6.15, 10.31, 9.09], [0.52, 3.27, 5.65], [0.2, 1.38, 2.41], [7.13, 5.04, 0.9], [7.26, 2.74, 9.76], [7.94, 9.17, 4.27], [4.28, 9.81, 7.23], [1.41, 9.79, 0.37], [6.42, 7.65, 9.95], [7.22, 0.44, 1.5], [5.04, 9.92, 0.91], [0.57, 6.22, 4.71], [5.12, 3.53, 3.89], [2.81, 5.0, 3.36], [0.95, 0.92, 7.51], [9.54, 6.89, 9.19], [1.76, 10.33, 5.28], [9.43, 9.87, 1.77], [3.54, 1.13, 9.48], [2.39, 2.09, 3.98], [9.72, 6.37, 2.3], [10.31, 4.36, 0.27], [2.14, 3.31, 0.9], [5.42, 2.61, 1.42], [8.74, 1.56, 7.58], [8.54, 6.38, 5.56], [10.35, 1.57, 10.49], [6.86, 0.38, 6.33], [1.31, 3.34, 8.88], [3.2, 7.06, 5.55], [8.59, 2.58, 1.67], [7.12, 8.17, 7.54], [8.05, 3.65, 6.0], [7.44, 1.42, 3.98], [2.77, 9.0, 3.19], [5.42, 5.28, 6.05], [0.06, 8.64, 3.56], [4.28, 6.72, 8.26], [7.42, 7.88, 1.67], [9.82, 1.2, 4.74], [7.11, 5.19, 8.45], [4.53, 6.1, 1.3]], "Sn": [[8.93, 4.59, 1.76], [0.07, 5.14, 9.22], [1.86, 2.71, 7.04], [7.02, 5.27, 4.95], [8.97, 0.83, 2.76], [3.28, 10.41, 0.06], [9.01, 8.2, 2.86], [2.93, 0.16, 3.68], [2.51, 6.39, 7.32], [1.01, 5.72, 2.87], [5.17, 8.52, 8.49]], "Zn": [[1.26, 8.75, 1.97], [2.4, 10.18, 7.21], [6.71, 2.92, 2.95], [3.02, 3.02, 9.95], [8.23, 8.24, 5.91], [6.46, 10.4, 4.6], [4.18, 6.08, 4.22], [10.69, 10.75, 6.03], [8.28, 1.48, 10.71], [10.56, 7.93, 7.89], [10.41, 10.36, 0.04], [5.21, 4.98, 8.12], [10.35, 2.04, 8.62]]}}, "density": {"method": "The volume that VASP's r²SCAN+rVV10 gave after the learned potential's quench.", "known_error": "It was 4% from the measured density (root mean square) in 45 oxide glasses and dense films.", "g_per_cm3": 6.12}, "thermal_conductivity": {"method": "Calculated by the harmonic theory of Allen and Feldman, in r²SCAN+rVV10 without spin, by our plane-wave PAW DFT code. That relaxed the cell's atoms again at its volume, to 0.003 eV/Å, and found its force constants by perturbation theory, at 500 eV and Γ. They were interpolated to 4×4×4 wavevectors, with the long-ranged forces of the Born charges. A mode's diffusivity sums its couplings to the others by the heat flux, and we gave that sum's delta function a Gaussian's standard deviation of 1 meV, which is four spacings of the lower half of the modes. The modes have Bose–Einstein statistics, and the structure is frozen at every temperature. Anharmonicity, the long free paths of sound waves, any electrons' heat and a film's interfaces are left out.", "known_error": "It usually reads low, and it failed its check on films. For about 55 bulk oxide glasses at room temperature, it gave a median 0.8 of the measured value, and 0.65 to 1.1 for eight in ten. About a quarter of those were measured as diffusivities, which we multiplied by our own heat capacities. For 19 oxide and nitride films the median was 0.8 too, but that range was 0.5 to 1.6, and it predicted the changes between one laboratory's films no better than assuming none. In–Zn and In–Ga–Zn oxides read 0.45 to 0.75, and no oxide of Hf or Zr could be checked. Other temperatures are nearly unchecked, and the cold values can be much lower still, as Si₃N₄'s was at 100 K.", "at_300_k_w_per_m_k": 0.806, "along_x_y_and_z_at_300_k_w_per_m_k": [0.86, 0.761, 0.797], "by_temperature_w_per_m_k": {"100 K": 0.449, "150 K": 0.592, "200 K": 0.69, "250 K": 0.758, "300 K": 0.806, "400 K": 0.865, "500 K": 0.897, "600 K": 0.916}}, "dielectric_response": {"method": "Perturbation theory in r²SCAN+rVV10 by our DFT code, on a shifted 2×2×2 mesh, with the ions' part from the harmonic modes at Γ. One soft mode can dominate that part in a cell.", "known_error": "These weren't themselves checked against measurements. In 356 oxide cells both constants were a median 2% above those of a method in VASP, whose static constant erred by about 25% against measured oxides. That one was 1.6 to 1.8 times too high for five of nine films with much La or Zr, and only 0.4 to 0.6 of the four highest measured constants, those of Nb₂O₅, SrTa₂O₆, LaLuO₃ and a bismuth borate.", "electronic_dielectric_constant": 4.16, "static_dielectric_constant": 14.4, "mean_born_charges_e": {"Ga": 3.01, "In": 3.27, "O": -2.06, "Sn": 3.95, "Zn": 2.15}}, "notes_on_the_results": {"remarks": ["1 of the 6 melts showed Bragg peaks at first, and ended amorphous only when cooled again, faster."]}, "run_times": ["r²SCAN+rVV10 relaxation, perturbation theory with a field and Allen–Feldman sums in our DFT code (99 atoms): 811 s on 16 vCPUs (AMD EPYC)."]}